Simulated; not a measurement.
{"material": "P-6m2 MoP(10-11) on I4/mmm La₂BiO₂(101)", "family": "joints between two conductors", "design": {"substrate": "La2BiO2", "film": "MoP", "fit": 1}, "method": "One abrupt interface between two stoichiometric slabs in vacuum, at 0 K, with the film strained to the substrate. Indices are on the axes of each space group's standard setting. Each crystal was relaxed beforehand in r²SCAN+rVV10 in VASP. The learned potential PET-MAD ranked its faces and endings, and with D3 chose the arrangement, and but for magnetic metals and some other magnets set the film's thinning and inner displacements and each slab's far face, which DFT holds as they are. r²SCAN+rVV10 in our DFT code (PAW, 480 eV, dipole correction) relaxed up to 6 Å on each side of the interface, and the same atoms of each slab alone, for up to three pairs of endings. The values are those of the pair with the highest work of separation less the cost of its two cuts, which is the potential's less what the bare slabs gain in DFT.", "check_against_measurements": {"summary": "The works were compared with published values for 30 pairs. The 6 pairs of solid elements, whose values rest on estimated surface energies, were 0.27 J/m² off (root mean square), but the 24 of a metal on a carbide, nitride or boride, mostly measured as liquid drops and then raised by 28% (the median by which the solid metals' calculated surface energies exceed their liquids' measured surface tensions), were 1.3 J/m² too high on average, and their differences hardly beat predicting none (1.15 against 1.26 J/m²). The work functions of 41 faces, nearly all of elements, were 0.31 eV off, and 0.11 eV too low on average. Works between other compounds, and the distance, are unchecked. About a fifth of the library was added after this comparison: most of its magnets, ordered alloys and semimetals, every crystal of over 24 atoms, and those with Pr, Nd or a noble gas.", "properties": {"work of separation": {"bar": "missed, with an error in a change of 1.18 J/m², against a bar of 0.45 and 1.44 for predicting no change", "least_change_taken_as_resolved": "1.45 J/m²"}, "contact potential": {"bar": "missed, with an error in a change of 0.41 eV, against a bar of 0.30 and 0.82 for predicting no change", "least_change_taken_as_resolved": "0.45 eV"}}}, "warnings": ["Nothing tests how far the two crystals would react in time, or whether this interface could be grown. Other faces, endings or oxygen contents can give very different values."], "substrate": {"formula": "La2BiO2", "space_group": "I4/mmm", "lattice_lengths_A": [4.058, 4.058, 14.129], "face": "(101)", "cells_in_the_ending": 1, "outer_planes_before_relaxing": "Bi, O at 1.0 Å, La at 1.3 Å, La at 2.6 Å", "on_the_relaxed_bare_face": "each element's outermost atom lies at a depth of 0.0 Å for Bi, 0.1 Å for O and 0.3 Å for La", "bare_work_function_eV": 3.39}, "film": {"formula": "MoP", "space_group": "P-6m2", "lattice_lengths_A": [3.229, 3.229, 3.18], "face": "(10-11)", "cells_in_the_ending": 1, "outer_planes_before_relaxing": "Mo, P at 0.4 Å, Mo at 2.1 Å, P at 2.5 Å", "on_the_relaxed_bare_face": "each element's outermost atom lies at a depth of 0.0 Å for Mo and 0.1 Å for P", "note": "The lattice lengths are the unstrained crystal's, and the bare levels the strained film's.", "bare_work_function_eV": 4.24}, "fit": "9 cells of MoP(10-11) on 4 of La₂BiO₂(101), with [10-1-2] along [010], in 119.3 Å² and 168 atoms; the film is strained by +1.2% and −4.2% in the plane and +1.1% along its normal", "values": {"work_of_separation_J_per_m2": 1.62, "shortest_distance_across_A": 2.12, "contact_potential_eV": 0.85}, "standard_errors": {}, "definitions": {"work_of_separation_J_per_m2": "The energy to part the interface into two relaxed slabs, with the film still strained.", "shortest_distance_across_A": "The shortest distance between an atom of the substrate and one of the film.", "contact_potential_eV": "The film's work function less the substrate's, on the bare faces that join."}, "search": ["the learned potential PET-MAD, with D3's dispersion, relaxed 32 placings of 2 pairs of endings, and has a work of separation of 1.54 J/m² for this one", "La₂BiO₂ ends, before relaxing and in one cell of its face, in Bi, O at 1.0 Å, La at 1.3 Å, La at 2.6 Å", "MoP ends, before relaxing and in one cell of its face, in Mo, P at 0.4 Å, Mo at 2.1 Å, P at 2.5 Å"], "other_endings": ["in the same DFT with La₂BiO₂ ending in O, La at 0.3 Å, La at 1.6 Å, O at 2.0 Å, which ranks 0.08 J/m² behind: contact potential +2.34 eV and work of separation 1.54 J/m², with a bare work function of 1.90 eV for La₂BiO₂ and Mo–O nearest across (its joined cell's furthest atom, of P, moved 1.53 Å; less sure, for a rearranged joined cell)"], "bonding": "shortest distance across 2.12 Å (Mo–O, the film's atom first); contacts within 1.17 times their covalent radii and 0.7 Å of both atoms' shortest: Mo–O 0.8 per nm² at 2.12 Å, P–Bi 2.5 per nm² at 2.63–2.87 Å, Mo–Bi 7.5 per nm² at 2.65–3.21 Å, P–La 1.7 per nm² at 3.23–3.30 Å, Mo–La 3.4 per nm² at 3.37–3.81 Å", "structure": {"cell_A": [[8.116, 0.0, 0.0], [-4.058, 14.7, 0.0], [0.0, 0.0, 38.4]], "symbols": "O La La O Bi O La La O Bi O La La O Bi O La La O Bi O La La O Bi O La La O Bi O La La O Bi O La La O Bi O La La O Bi O La La O Bi O La La O Bi O La La O Bi P Mo P Mo P Mo P Mo P Mo P Mo P Mo P Mo P Mo P Mo P Mo P Mo P Mo P Mo P Mo P Mo P Mo P Mo P Mo P Mo P Mo P Mo P Mo P Mo P Mo P Mo P Mo P Mo P Mo P Mo P Mo P Mo P Mo P Mo P Mo P Mo P Mo P Mo P Mo P Mo P Mo P Mo P Mo P Mo P Mo P Mo P Mo P Mo P Mo P Mo P Mo P Mo P Mo P Mo", "substrate_atoms": 60, "positions_from_the_learned_potential_A": [[2.03, 6.86, 7.42], [2.03, 0.54, 7.84], [2.03, 5.13, 9.1], [-0.0, 6.29, 9.38], [-0.0, 2.42, 9.95], [2.03, 5.72, 11.32], [-0.0, 6.88, 11.75], [2.03, 3.87, 12.88], [-0.01, 5.06, 13.15], [0.25, 1.04, 14.43], [2.01, 4.52, 15.12], [-0.0, 5.65, 15.47], [2.02, 2.92, 16.98], [0.02, 3.94, 16.94], [8.06, 0.09, 17.84], [-0.0, 14.21, 7.42], [-0.0, 7.89, 7.84], [-0.0, 12.48, 9.1], [-2.03, 13.64, 9.38], [-2.03, 9.77, 9.95], [-0.0, 13.07, 11.32], [-2.03, 14.23, 11.75], [-0.03, 11.27, 12.99], [-2.02, 12.44, 13.31], [-2.22, 8.53, 14.38], [-0.07, 11.77, 15.32], [-2.02, 12.94, 15.75], [-0.04, 10.13, 17.11], [-2.02, 11.25, 17.71], [5.99, 6.66, 17.91], [6.09, 6.86, 7.42], [6.08, 0.54, 7.84], [6.09, 5.13, 9.1], [4.06, 6.29, 9.38], [4.06, 2.42, 9.95], [6.09, 5.72, 11.32], [4.06, 6.88, 11.75], [6.08, 3.86, 12.87], [4.06, 5.02, 13.15], [3.81, 1.04, 14.42], [6.09, 4.48, 15.07], [4.03, 5.62, 15.48], [6.09, 2.98, 16.95], [4.04, 3.88, 16.96], [0.37, 14.54, 18.11], [4.06, 14.21, 7.42], [4.06, 7.89, 7.84], [4.06, 12.48, 9.1], [2.03, 13.64, 9.38], [2.03, 9.77, 9.95], [4.06, 13.07, 11.32], [2.03, 14.23, 11.75], [4.08, 11.28, 13.0], [2.02, 12.44, 13.29], [2.29, 8.51, 14.3], [4.12, 11.8, 15.36], [2.03, 12.87, 15.66], [4.04, 10.15, 17.18], [1.99, 11.15, 17.14], [1.83, 7.51, 17.83], [-0.74, 7.95, 30.98], [1.61, 7.95, 30.44], [0.97, 9.58, 28.81], [-0.77, 7.95, 28.43], [-1.36, 9.58, 26.7], [0.98, 9.58, 26.33], [0.37, 7.95, 24.59], [-1.35, 9.59, 24.23], [2.11, 9.56, 22.46], [0.37, 7.94, 22.15], [-0.28, 9.59, 20.16], [-2.01, 11.18, 19.91], [3.32, 6.32, 30.98], [5.66, 6.31, 30.44], [5.02, 7.95, 28.81], [3.29, 6.31, 28.43], [2.7, 7.95, 26.7], [5.03, 7.95, 26.33], [4.43, 6.32, 24.59], [2.71, 7.96, 24.24], [-1.97, 7.94, 22.54], [4.44, 6.31, 22.16], [3.81, 7.89, 20.26], [2.05, 9.47, 20.1], [-0.74, 4.68, 30.98], [1.61, 4.68, 30.44], [0.97, 6.31, 28.81], [-0.77, 4.68, 28.43], [-1.36, 6.31, 26.7], [0.98, 6.31, 26.33], [0.37, 4.67, 24.6], [-1.35, 6.31, 24.25], [2.1, 6.31, 22.55], [0.37, 4.69, 22.17], [-0.24, 6.3, 20.3], [-1.99, 7.98, 20.2], [3.32, 3.05, 30.98], [5.66, 3.05, 30.44], [5.02, 4.68, 28.81], [3.29, 3.05, 28.43], [2.7, 4.68, 26.7], [5.03, 4.68, 26.33], [4.43, 3.04, 24.59], [2.72, 4.68, 24.26], [6.15, 4.69, 22.49], [4.45, 3.06, 22.15], [3.81, 4.62, 20.03], [2.09, 6.2, 20.23], [7.38, 1.42, 30.98], [1.61, 1.41, 30.44], [0.97, 3.05, 28.81], [7.35, 1.41, 28.43], [6.76, 3.05, 26.7], [0.98, 3.05, 26.33], [0.37, 1.4, 24.58], [6.77, 3.04, 24.24], [2.1, 3.06, 22.53], [0.37, 1.43, 22.13], [-0.3, 3.09, 20.07], [6.12, 4.72, 20.16], [-0.74, 14.48, 30.98], [1.61, 14.48, 30.44], [5.02, 1.41, 28.81], [-0.77, 14.48, 28.43], [2.7, 1.41, 26.7], [5.03, 1.41, 26.33], [0.37, 14.47, 24.56], [2.71, 1.4, 24.23], [6.14, 1.42, 22.44], [0.37, 14.48, 22.12], [3.76, 1.53, 20.29], [2.03, 3.11, 20.25], [3.32, 12.85, 30.98], [-2.45, 12.85, 30.44], [-3.09, 14.48, 28.81], [3.29, 12.85, 28.43], [2.7, 14.48, 26.7], [-3.08, 14.48, 26.33], [4.43, 12.84, 24.57], [2.71, 14.47, 24.21], [-1.97, 14.48, 22.43], [4.44, 12.81, 22.09], [3.78, 14.46, 20.45], [6.11, 1.38, 20.05], [-0.74, 11.22, 30.98], [1.61, 11.21, 30.44], [0.97, 12.85, 28.81], [-0.77, 11.21, 28.43], [-1.36, 12.85, 26.7], [0.98, 12.85, 26.33], [0.38, 11.22, 24.56], [-1.35, 12.84, 24.2], [2.09, 12.83, 22.42], [0.38, 11.2, 22.07], [-0.33, 12.82, 20.24], [-1.98, 14.55, 20.05], [3.32, 9.58, 30.98], [-2.45, 9.58, 30.44], [-3.09, 11.21, 28.81], [3.29, 9.58, 28.43], [2.7, 11.21, 26.7], [-3.08, 11.21, 26.33], [4.43, 9.59, 24.57], [2.71, 11.22, 24.21], [-1.94, 11.2, 22.42], [4.45, 9.59, 22.1], [3.72, 11.15, 20.14], [2.03, 12.88, 20.06]], "relaxed_positions_A": [[2.03, 6.86, 7.42], [2.03, 0.54, 7.84], [2.03, 5.13, 9.1], [-0.0, 6.29, 9.38], [-0.0, 2.42, 9.95], [2.03, 5.72, 11.32], [-0.0, 6.88, 11.75], [2.02, 3.82, 12.82], [-0.0, 5.01, 13.14], [-0.0, 1.06, 14.28], [2.01, 4.43, 15.09], [-0.0, 5.58, 15.46], [2.01, 2.81, 16.88], [-0.0, 3.84, 16.93], [7.99, -0.0, 17.9], [-0.0, 14.21, 7.42], [-0.0, 7.89, 7.84], [-0.0, 12.48, 9.1], [-2.03, 13.64, 9.38], [-2.03, 9.77, 9.95], [-0.0, 13.07, 11.32], [-2.03, 14.23, 11.75], [-0.01, 11.24, 12.94], [-2.02, 12.44, 13.3], [-1.99, 8.52, 14.39], [-0.07, 11.82, 15.3], [-2.01, 13.01, 15.65], [-0.01, 10.15, 17.03], [-1.99, 11.31, 17.74], [6.0, 6.94, 17.75], [6.09, 6.86, 7.42], [6.08, 0.54, 7.84], [6.09, 5.13, 9.1], [4.06, 6.29, 9.38], [4.06, 2.42, 9.95], [6.09, 5.72, 11.32], [4.06, 6.88, 11.75], [6.08, 3.83, 12.82], [4.04, 5.02, 13.14], [4.05, 1.06, 14.29], [6.07, 4.47, 15.05], [4.01, 5.58, 15.45], [6.07, 2.86, 16.79], [4.02, 3.81, 16.91], [0.37, 14.52, 18.11], [4.06, 14.21, 7.42], [4.06, 7.89, 7.84], [4.06, 12.48, 9.1], [2.03, 13.64, 9.38], [2.03, 9.77, 9.95], [4.06, 13.07, 11.32], [2.03, 14.23, 11.75], [4.09, 11.24, 12.95], [2.04, 12.38, 13.26], [2.02, 8.53, 14.16], [4.17, 11.8, 15.31], [2.06, 12.88, 15.58], [4.09, 10.16, 17.08], [2.03, 11.14, 17.08], [1.91, 7.56, 17.79], [-0.8, 7.98, 30.98], [1.54, 7.98, 30.44], [0.9, 9.61, 28.81], [-0.83, 7.98, 28.43], [-1.42, 9.61, 26.7], [0.91, 9.61, 26.33], [0.33, 7.98, 24.58], [-1.39, 9.61, 24.23], [2.08, 9.6, 22.45], [0.35, 7.98, 22.13], [-0.27, 9.6, 20.2], [-1.98, 11.22, 19.86], [3.25, 6.35, 30.98], [5.6, 6.34, 30.44], [4.96, 7.98, 28.81], [3.23, 6.34, 28.43], [2.64, 7.98, 26.7], [4.97, 7.98, 26.33], [4.39, 6.35, 24.58], [2.67, 7.99, 24.23], [-2.01, 7.96, 22.55], [4.43, 6.33, 22.13], [3.77, 7.9, 20.26], [2.08, 9.53, 20.05], [-0.8, 4.71, 30.98], [1.54, 4.71, 30.44], [0.9, 6.34, 28.81], [-0.83, 4.71, 28.43], [-1.42, 6.34, 26.7], [0.91, 6.34, 26.33], [0.34, 4.71, 24.59], [-1.39, 6.33, 24.24], [2.08, 6.34, 22.54], [0.35, 4.72, 22.16], [-0.26, 6.38, 20.31], [-2.01, 8.01, 20.18], [3.25, 3.08, 30.98], [5.6, 3.08, 30.44], [4.96, 4.71, 28.81], [3.23, 3.08, 28.43], [2.64, 4.71, 26.7], [4.97, 4.71, 26.33], [4.4, 3.07, 24.57], [2.68, 4.71, 24.25], [6.13, 4.72, 22.46], [4.43, 3.11, 22.11], [3.83, 4.64, 19.9], [2.08, 6.18, 20.19], [7.31, 1.45, 30.98], [1.54, 1.44, 30.44], [0.9, 3.08, 28.81], [7.28, 1.44, 28.43], [6.69, 3.08, 26.7], [0.91, 3.08, 26.33], [0.32, 1.44, 24.59], [6.73, 3.08, 24.23], [2.09, 3.1, 22.53], [0.33, 1.49, 22.12], [-0.33, 3.04, 20.15], [6.16, 4.75, 20.1], [-0.8, 14.51, 30.98], [1.54, 14.51, 30.44], [4.96, 1.44, 28.81], [-0.83, 14.51, 28.43], [2.64, 1.44, 26.7], [4.97, 1.44, 26.33], [0.33, 14.5, 24.56], [2.67, 1.44, 24.22], [6.11, 1.46, 22.47], [0.36, 14.52, 22.08], [3.7, 1.6, 20.23], [2.01, 3.22, 20.23], [3.25, 12.88, 30.98], [-2.52, 12.88, 30.44], [-3.16, 14.51, 28.81], [3.23, 12.88, 28.43], [2.64, 14.51, 26.7], [-3.15, 14.51, 26.33], [4.39, 12.87, 24.57], [2.67, 14.5, 24.21], [-1.99, 14.53, 22.45], [4.42, 12.82, 22.08], [3.76, 14.5, 20.51], [6.06, 1.39, 20.02], [-0.8, 11.25, 30.98], [1.54, 11.24, 30.44], [0.9, 12.88, 28.81], [-0.83, 11.24, 28.43], [-1.42, 12.88, 26.7], [0.91, 12.88, 26.33], [0.33, 11.25, 24.56], [-1.4, 12.87, 24.2], [2.07, 12.87, 22.44], [0.36, 11.23, 22.05], [-0.34, 12.89, 20.28], [-2.0, 14.59, 20.05], [3.25, 9.61, 30.98], [-2.52, 9.61, 30.44], [-3.16, 11.24, 28.81], [3.23, 9.61, 28.43], [2.64, 11.24, 26.7], [-3.15, 11.24, 26.33], [4.39, 9.62, 24.57], [2.66, 11.25, 24.21], [-1.96, 11.22, 22.44], [4.42, 9.62, 22.09], [3.75, 11.2, 20.19], [2.03, 12.9, 20.03]], "largest_force_eV_per_A": 0.068}, "run_times": ["structure search with the learned potential PET-MAD and D3 (168 atoms): 308 s on 16 vCPUs (AMD EPYC).", "r²SCAN+rVV10 relaxation of a slab in our DFT code, 5 runs (60 to 168 atoms): 139 to 1,044 s each on 16 vCPUs (AMD EPYC, Intel Xeon).", "r²SCAN+rVV10 single point of a slab in our DFT code, 5 runs (60 to 168 atoms): 60 to 307 s each on 16 vCPUs (AMD EPYC, Intel Xeon)."]}